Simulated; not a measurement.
{"formula": "BaCa(HPO4)2", "space_group": "P2_1/c", "property": "band gap", "method": {"name": "HSE06, without phonons or spin–orbit coupling, but for the values that name the coupling", "program": "dft"}, "structure": {"cell": {"a": 9.855, "b": 7.931, "c": 9.538, "beta": 115.64}, "sites": [["Ba", "4e", 0.2251, 0.1435, 0.0528], ["Ca", "4e", 0.2755, 0.6414, 0.2117], ["H", "4e", 0.0496, 0.6644, 0.3407], ["H", "4e", 0.4912, -0.0275, 0.3745], ["P", "4e", 0.0729, 0.5655, 0.836], ["P", "4e", 0.4988, 0.7395, 0.5751], ["O", "4e", 0.0264, 0.7345, 0.8951], ["O", "4e", 0.0766, 0.5287, 0.2561], ["O", "4e", 0.1412, 0.6095, 0.7245], ["O", "4e", 0.1779, 0.0284, 0.481], ["O", "4e", 0.3509, 0.6627, 0.557], ["O", "4e", 0.3611, 0.1377, 0.8271], ["O", "4e", 0.4859, 0.0892, 0.3283], ["O", "4e", 0.4941, 0.7159, 0.9167]], "relaxed_in": "r²SCAN", "starting_structure": "a measured one from the Crystallography Open Database"}, "values": {"band_gap_eV": 7.32, "gap_type": "direct", "valence_top_at": "Γ", "conduction_bottom_at": "Γ", "least_direct_gap_eV": 7.32, "band_gap_with_spin_orbit_eV": 7.32}, "ground_state": {"method": "r²SCAN", "program": "dft", "energy_above_hull_meV_per_atom": 0, "band_gap_eV": 6.21, "magnetic_order": "none"}, "notes_on_the_results": {"notes": ["Spin–orbit coupling doesn't change the gap in r²SCAN on this structure, and so is taken not to change HSE06's."], "on_the_method": {"known_error": "In our tests on 19 crystals other than halides to which it gave over 6 eV, HSE06 missed the measured gap, mostly an edge of absorption, by 0.65 eV on average, and was usually too narrow."}}, "run_times": {"this_property": ["HSE06 single point with band energies (56 atoms, 8 k-points, bands at 4 k-points): 24 s on 32 vCPUs (AMD EPYC).", "r²SCAN+SOC single point with band energies (56 atoms, 16 k-points, with a search for the band edges over many further k-points): 2.0 min on 16 vCPUs (Intel Xeon).", "Together these used 45 vCPU-minutes.", "Of these, the runs added for a study of the band edges with spin–orbit coupling (methods run: r²SCAN+SOC) used 32 vCPU-minutes.", "A calculation may also rest on runs that weren't added for it."]}}